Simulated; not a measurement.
{"film": "MoSi2", "face": "tetragonal MoSi₂(110)", "precursor": "MoCl4", "co_reactants": ["SiH3Cl"], "about": "A calculated cycle of thermal atomic layer deposition (ALD), in growth on one face of the film itself, so it says nothing of nucleation on another material. Its values are calculated, and use a measurement only where they say so. The precursor and the process may never have been tried, and volatility wasn't calculated. * marks an adsorbed species, (g) a gas and (s) a solid. Formulas show which atoms are joined, and no multiple bonds.", "caveat": "In rev-vdW-DF2's tests of this slab with Cl, CO and an adatom, a finer k-mesh than the energies' moved an energy of adsorption by up to 0.005 eV (0.2%), a wider cell (where the site was the same) by 0.007 eV (0.3%), and more held layers by 0.04 eV (2.1%), where the percentages are of those energies' mean size. The film is taken to be this form of the crystal, though it may grow in another, or be amorphous.", "series": ["Thermal ALD on tetragonal MoSi₂(110) with SiH3Cl, in which the metal's precursor changes", "Thermal ALD on tetragonal MoSi₂(110) from MoCl4, in which the co-reactant changes", "Thermal ALD from MoCl4 and SiH3Cl, in which the film or its face changes"], "conditions": "MoCl4 at 10 Pa for 2 s, then SiH3Cl at 100 Pa for 10 s, each followed by 5 s in vacuum. Single MoCl4 units are in equilibrium with larger molecules, which are taken to land as such units with no barrier.", "method": {"slab": "The slab was cut from the crystal at rev-vdW-DF2's lattice (a = 3.215, c = 7.867 Å), and is 6.8 Å thick, with its lowest 50% of atoms held and Mo and Si outermost. In rev-vdW-DF2 its surface energy is 8% above that of the lowest face that was tried, (112), at chemical potentials midway between those of the film's equilibria with its two neighbouring solids.", "dft": "Plane-wave PAW DFT in our DFT code. Each adsorbed fragment and each step was calculated alone on a slab about 11 to 14 Å wide. Learned potentials proposed poses and paths, and rev-vdW-DF2 gave the structures and the adsorbates' harmonic vibrations. r²SCAN+rVV10, optB88-vdW and RPBE are single points on those. optB88-vdW is close kin to rev-vdW-DF2, so their agreement shows little. RPBE has no dispersion, and can leave a molecule unbound on those structures, which acts as a false barrier to its landing, so its kinetics means little for bulky precursors.", "network": "The steps were listed by rule: the loss of each ligand, the scissions of small fragments, chosen transfers of H and of ligands, and the ways to volatile products. A step outside that list may be faster. A metal complex or silane that any of our cycles doses is taken only in the pose in which it lands, even where a step makes it on the face. Some have a form that is lower by 0.2 to about 2 eV, so such a step can be far too slow.", "rates": "Harmonic transition-state theory, on the adsorbates' own modes less a saddle's lowest, with those under 50 cm⁻¹ raised to that, and ideal gases with their full entropy. There's no tunnelling, and equivalent paths count once. Diffusion and a molecule's landing in its adsorbed state are assumed to have no barrier. An atom joins or leaves a solid, with no barrier, as a bare adatom. On a flat face a lone one usually lies well above the solid, so the last ligand may leave more easily at a real step or island. A metal atom can also do so with one of the face's O, as at a kink, and in a further run with one halogen. Either can give etching, which may or may not be real. Where DFT's layers of a compound film's own elements, or of Al or Zn, gather into islands, atoms also pass straight between those and the solids, which can speed etching as well as growth, though a step's values are a lone adatom's. Other atoms first have to leave theirs.", "simulation": "Our own mean-field rate equations, with 15 sites a nm² and nothing fitted to measurements, ran from the clean face for up to 100 cycles. Residues can go on building up for thousands, so even a growth that isn't marked as still changing may later fall, or stop. By-products never return, one with a metal, Si or B but no C or H leaves no faster than its vapour pressure in that functional allows (where it isn't also a reactant, and the calculated solids and 100 Pa of O2 can make it up; RPBE's is often many powers of ten above the others', and can give false etching), and the face keeps its structure. In a cycle, residues stay on top and block the face, and a solid that their chemical potentials favour is only noted. The precursor was also run by itself, on the steps that all its cycles on this face share, and once more with its metal's carbides, nitrides, oxides and phosphides free to grow and one atomic layer of the film within reach. Any carbon of its own can also become graphite, with no barrier, in a third such run, and in no other. In those three its own O, and its N except on a nitride, are crowded as its other fragments are. No other solid has a surface of its own, so the model can miss the growth of an oxide that ends a real window. The cycles ended sooner only where they repeated exactly, or were very slow to integrate. Any others are marked as still changing if their deposit varied by over 5% plus 0.005 atoms a nm² in the last 30, unless they swing. A swing's mean can depend on the time steps. The metal and each calculated compound of the film's two elements can grow, with no barrier to nucleation or to mixing, though a bare metal atom reaches a compound only through its pure solid, and one atomic layer of the earlier film can react in each cycle, or in the whole of a reactant's run by itself. Many windows rest on that depth. Si or B that nothing takes up stays adsorbed, so its dose limits itself by assumption. Bare foreign adatoms that are under 1e-20 a site name no solid, unless the face also holds islands of them, or bare carbon chains.", "crowding": "A fragment's binding weakens as in DFT's layers of it, or of one with the same two or more atoms other than H, and steeply beyond the densest, which a small cell can make too sharp for a large ligand. Any other, and NH3, is raised by the layer's spreading pressure times its van der Waals footprint, and if it's volatile by at most its binding. Any attraction in DFT's layers is left out, unless single atoms gather into islands. A gas with a calculated vapour pressure counts as volatile above 1e-4 Pa, a sharp switch that can itself start or stop the growth. Only this cycle's own layers lend their curves, so another cycle on this face may crowd the same fragment differently. A molecule that may lie on top of the layer takes almost no room, so one that evaporates slowly can pile up past a layer. A metal complex's saddle is raised as its reactants are, and any other by the mean of its two sides. There are no hydrogen bonds between unlike species, so NH3 and H2O are hindered too much. In 5678 of our rev-vdW-DF2 calculations of a fragment or a saddle in a layer of another, made after this rule was chosen, the mean rise was 0.52 eV, and 0.80 eV by this rule, whose mean error was 0.50 eV (77% of the rises' mean size). 40% of those layers were of O, CO, Cl or F, and 75% on pure metals. A full layer can jam, since a step's products need their whole size in it, which can give a false lack of growth. Growth can be very sensitive to those sizes: making one residue 7% smaller cut one cycle's a hundredfold, and giving fragments that differ only in H their own sizes, in place of one, moved some onsets by over 200 K, in several functionals alike. The model also assumes that H crowds only H, that bare metal atoms crowd only each other, that a co-reactant's own O, N, halogen, Si, B, Al or Zn species crowd only each other (but for O beside a halide or oxide precursor), and that all the rest crowd each other. In DFT's layers those groups do crowd each other. The assumption stands in for a real layer's defects and for reactions on top of it, so the groups' amounts can add up to more than a real face holds. One further run has a single group."}, "checks_against_measurements": ["This model missed our pass mark against published processes (70% of each outcome right, and temperatures within 50 K, better than guessing their median and 75% in order). So did an earlier version, whose cases guided its changes. It ran at its own doses, on flat faces, and is fitted to no case, but wasn't built blind to any. Growth counted, self-limited or not, at any temperature that the paper tried, unless one foreign solid stayed favoured. The figures are rev-vdW-DF2's. Its new cases are too few for a pass. Of 6 processes that grew the metal, it grew it in 3, but all of those are just old cases with one more dose. In 6 that grew an oxide or a nitride, it grew no metal, but nothing else either. For 7 precursors, its temperatures of decomposition were a mean 219 K from the published ones (42% of the absolute temperature; +162 K with its sign), or 120 K (23%; +40 K) if their carbon can become graphite, against 85 K for guessing their median. Many of the published ones are only upper bounds, and one is disputed. On the old cases, which are no test of the changes, it grew the metal in 19 of the 24 that did (RPBE in 4, and rev-vdW-DF2 in 2 if every adsorbate crowds every other), and wrongly in 3 of the 11 that didn't. It was off by 78 K (16%; +58 K) in 18 lowest reported temperatures of growth, against 47 K for guessing, and by 267 K (50%; +255 K) in 8 of decomposition, or 126 K (24%; +37 K) with graphite, against 86 K. Temperatures outside 50 to 650 °C count as those ends, and without graphite 9 of the 15 precursors didn't decompose below 650 °C. Most of the processes that grew the metal burn the ligands of Ru, Rh or Ir, and none confirms the model's growth from a chloride, or of a silicide or an aluminide.", "The model also missed our pass mark on published processes for Co, Cu, Ni, Pt, W and four nitrides, with no silicide or aluminide among them. They were listed beforehand, but the model was then changed after runs on closely related cycles, and a few weren't calculated. In rev-vdW-DF2 it grew the metal in 13 of 15 that did (7 if every adsorbate crowds every other, and 4 in RPBE), though two of those were only a Cu precursor's own decomposition. The count stayed at 13 until more of nitrogen's steps were added, which made it 14, but that came after these results had been seen, so the gain is no test. It grew the metal in just 2 of 12 more that had been set aside as poorer tests. It grew a conducting nitride in 2 of 10 that did, and only from 450 °C. Of 28 that gave an oxide, another nitride or nothing, it wrongly grew the conductor in 11 (4 with that crowding), and nothing in 14. With O₂ or O₃ as the only co-reactant, all 12 processes of Co, Cu, Ni and W really gave oxides, but it gave the metal in 7. It was off by a mean 122 K (23% of the absolute temperature; +89 K with its sign) in 11 lowest reported temperatures of growth, most of all on the nitrides, against 79 K for guessing their median. In 11 temperatures of decomposition, many only bounds and none on Cu or Ni, it was off by 264 K (51%; +264 K), or 135 K (26%; +84 K) with graphite, against 66 K. Those figures count as 650 °C the 2 that didn't grow below that, and the 7 that didn't decompose (1 with graphite).", "Against the tabulated enthalpies of 26 whole reactions of 12 precursors (halides, carbonyls and RuO₄), for each molecule of precursor, the mean absolute error was 1.57 eV (47% of the mean size) in rev-vdW-DF2, 1.59 (47%) in r²SCAN+rVV10, 1.94 (57%) in optB88-vdW and 1.76 (52%) in RPBE. Every one was too far uphill in every method, so the methods' spread doesn't show this error. VASP repeated three of them in all but RPBE, and was a further 0.05 to 0.36 eV uphill (2% to 13% of the error). In rev-vdW-DF2, 93 differences between them of over 0.3 eV (5.1 on average) were 15% off, and 95% had the right sign. So rev-vdW-DF2 missed our pass mark (0.5 eV and 15%). For 3 that burn two precursors' ligands, the mean absolute error was 5.53 eV (8.9% of the mean size) in rev-vdW-DF2, 4.46 (7.1%) in r²SCAN+rVV10, 5.67 (9.1%) in optB88-vdW and 4.88 (7.8%) in RPBE. So rev-vdW-DF2 missed our pass mark (the same).", "Against 15 barriers of small molecules on Ru, Rh, Ir and NiAl, derived from measurements (three are those of functionals that match molecular beams, one of them RPBE), the mean absolute error was 0.41 eV (46% of the mean size) in rev-vdW-DF2, 0.50 (55%) in r²SCAN+rVV10, 0.35 (39%) in optB88-vdW and 0.16 (18%) in RPBE. On average rev-vdW-DF2 put the 7 from the gas 0.56 eV (77%) too low, the 5 splittings on the surface 0.29 eV (31%) too low and the 3 recombinations 0.28 eV (22%) too high. In rev-vdW-DF2, 29 differences between them of over 0.2 eV (0.87 on average) were 58% off, and 86% had the right sign. So rev-vdW-DF2 missed our pass mark (0.2 eV and 25%, with differences under 50% off and 85% right in sign). RPBE met it. Trends between faces are barely tested. No measured case had a halogen, a precursor or a large ligand, or was on Mo or a silicide.", "Against 9 binding energies of H, O and small molecules on Ru, Rh and Ir, derived from measurements, the mean absolute error was 0.33 eV (29% of the mean size) in rev-vdW-DF2, 0.49 (43%) in r²SCAN+rVV10, 0.33 (29%) in optB88-vdW and 0.29 (25%) in RPBE. In rev-vdW-DF2, all of them were too strong. RPBE's error is mostly that of NH₃ and two alkanes, which it binds too weakly or not at all. In rev-vdW-DF2, 7 differences between them of over 0.2 eV (0.61 on average) were 25% off, and 100% had the right sign. So rev-vdW-DF2 missed our pass mark (0.2 eV and 25%, with differences under 50% off and 85% right in sign). Trends between faces are barely tested. No measured case had a halogen, a precursor or a large ligand, or was on Mo or a compound."], "this_network": {"fragments": 25, "steps": {"with a saddle": 27, "with no saddle on their lowest proposed path": 2, "with an estimated top": 3, "dropped, since a fragment of theirs falls apart by itself": 1}, "layers": 7}, "how_steps_are_given": "Each functional's list is the reaction energy and the barrier (electronic, in eV), and log10 of the rate constant per second at 200, 300 and 400 °C. All are for the bare face, and count from reactants that lie apart, so crowding changes them. A rate is the constant times each reactant's coverage, and a landing's is for one site at its dose's pressure. The bonds and the prefactor are rev-vdW-DF2's, and the prefactor goes with the electronic barrier at 300 °C. The lists of fastest steps rank only scissions, chosen transfers and desorption, and not additions or most other reverse steps, which may be faster.", "cycle": {"simulation": "rev-vdW-DF2's at 325 °C", "outcome": "self-limited growth; a dose converts or removes nearly all of the main solid within reach, so the amounts may depend on that assumed depth", "its last cycle's balance for each Mo atom, to two figures, without traces but with side reactions, which an endless supply of gas can make huge": "MoCl4(g) + 4.4 SiH3Cl(g) → MoSi2(s) + 1.7 SiCl4(g) + 0.28 SiHCl3(g) + 0.4 SiCl2(g) + 6.4 H2(g)", "route": "One closed route along that cycle's net flows, for one unit of MoSi2. Others run beside it, so its net reaction needn't be the balance.", "net": {"reaction": "MoCl4(g) + 4 SiH3Cl(g) → MoSi2(s) + 2 SiCl4(g) + 6 H2(g)", "electronic energy, and free energy at 200, 300 and 400 °C with each gas at 1 bar, in eV": {"rev-vdW-DF2": [-4.63, -5.69, -5.88, -6.07], "r²SCAN+rVV10": [-4.5, -5.56, -5.74, -5.93], "optB88-vdW": [-3.95, -5.01, -5.19, -5.38], "RPBE": [-3.48, -4.54, -4.72, -4.91]}, "agreement": "The functionals agree on the sign at 300 °C, where they differ by up to 1.16 eV, or 22% of its mean size.", "by_other_methods": {"about": "Enthalpy at 298 K, partly from measurement. The gases and the solid's free atoms are in each method, in Gaussians, with rev-vdW-DF2's vibrations. The atoms condense by their elements' measured enthalpies of sublimation (CRC Handbook, 2000), and a compound forms from its elements in rev-vdW-DF2. It has no spin–orbit coupling, whose lowering of a heavy atom would put deposition further downhill. No rate or simulation uses it. Against the tabulated enthalpies of 12 reductions of gaseous halides and oxides by H₂, the mean absolute error was 0.46 eV (20% of the mean size) in ωB97M-V, 0.55 (23%) in ωB97M(2) and 0.35 (15%) in CCSD(T). So ωB97M-V missed our pass mark (0.5 eV and 15%). On the 26 reactions by which the slabs' methods were checked, the mean absolute error was 0.72 eV (21% of the mean size) in ωB97M-V, 0.85 (25%) in ωB97M(2) and 0.32 (9.4%) in CCSD(T). On the 3 that burn ligands, the mean absolute error was 1.68 eV (2.7% of the mean size) in ωB97M-V, 1.68 (2.7%) in ωB97M(2) and 0.32 (2.1%) in CCSD(T) (on the 1 that gave a value). No scored case had Rh or Ir.", "enthalpy_at_25_°C_eV": {"CCSD(T)": -5.92, "ωB97M-V": -5.67, "ωB97M(2)": -5.44}}}, "doses": [{"dose": "MoCl4", "sum": "MoCl4(g) + Si* → Mo(s) + SiCl4(g)", "steps": [{"step": "MoCl4(g) → MoCl4*", "rev-vdW-DF2": [-5.08, 0.0, 3.7, 3.7, 3.6], "r²SCAN+rVV10": [-5.08, 0.0, 3.7, 3.7, 3.6], "optB88-vdW": [-4.99, 0.0, 3.7, 3.7, 3.6], "RPBE": [-3.08, 0.0, 3.7, 3.7, 3.6]}, {"step": "MoCl4* → MoCl3* + Cl*", "rev-vdW-DF2": [0.39, 0.67, 6.2, 7.4, 8.3], "r²SCAN+rVV10": [0.32, 0.59, 7.0, 8.1, 8.9], "optB88-vdW": [0.33, 0.63, 6.6, 7.8, 8.6], "RPBE": [0.2, 0.57, 7.2, 8.3, 9.0], "bonds_at_the_saddle": "Mo–Cl 3.41 Å", "log10_prefactor": 13.3}, {"step": "MoCl3* → MoCl2* + Cl*", "note": "Its lowest proposed path only rose, with no saddle, so the barrier is a lower bound for that path.", "rev-vdW-DF2": [-0.01, 0.07, 11.7, 11.8, 11.9], "r²SCAN+rVV10": [0.03, 0.05, 11.8, 11.9, 12.0], "optB88-vdW": [-0.03, 0.06, 11.8, 11.9, 11.9], "RPBE": [-0.09, 0.07, 11.7, 11.8, 11.9], "log10_prefactor": 12.4}, {"step": "MoCl2* → MoCl* + Cl*", "rev-vdW-DF2": [0.58, 0.82, 4.2, 5.7, 6.8], "r²SCAN+rVV10": [0.88, 1.15, 0.7, 2.8, 4.3], "optB88-vdW": [0.52, 0.79, 4.5, 5.9, 7.0], "RPBE": [0.34, 0.67, 5.8, 7.0, 7.9], "bonds_at_the_saddle": "Mo–Cl 3.29 Å", "log10_prefactor": 12.9}, {"step": "MoCl* → Mo* + Cl*", "rev-vdW-DF2": [0.68, 0.84, 3.5, 5.0, 6.1], "r²SCAN+rVV10": [0.81, 0.96, 2.2, 4.0, 5.2], "optB88-vdW": [0.68, 0.85, 3.4, 4.9, 6.0], "RPBE": [0.89, 1.07, 1.0, 3.0, 4.4], "bonds_at_the_saddle": "Mo–Cl 3.49 Å", "log10_prefactor": 12.4}, {"step": "Cl* + Si* → SiCl*", "rev-vdW-DF2": [0.42, 7.7, 8.5, 9.1], "r²SCAN+rVV10": [0.35, 0.54, 6.9, 7.9, 8.6], "optB88-vdW": [0.45, 0.48, 7.5, 8.4, 9.0], "RPBE": [0.19, 0.48, 7.5, 8.4, 9.0], "bonds_at_the_saddle": "Si–Cl 2.66 Å", "log10_prefactor": 12.6}, {"step": "SiCl* + Cl* → SiCl2*", "rev-vdW-DF2": [0.3, 0.42, 7.6, 8.4, 9.0], "r²SCAN+rVV10": [0.27, 0.44, 7.5, 8.3, 8.9], "optB88-vdW": [0.32, 0.44, 7.5, 8.3, 8.8], "RPBE": [0.35, 0.5, 6.8, 7.7, 8.4], "bonds_at_the_saddle": "Cl–Si 2.73 Å", "log10_prefactor": 12.2}, {"step": "SiCl2* + Cl* → SiCl3*", "rev-vdW-DF2": [0.19, 0.24, 10.2, 10.6, 10.9], "r²SCAN+rVV10": [0.36, 0.37, 8.8, 9.5, 10.0], "optB88-vdW": [0.2, 0.2, 10.5, 10.9, 11.2], "RPBE": [0.32, 0.32, 9.3, 10.0, 10.4], "bonds_at_the_saddle": "Si–Cl 2.83 Å", "log10_prefactor": 12.7}, {"step": "SiCl3* + Cl* → SiCl4*", "rev-vdW-DF2": [0.75, 4.3, 5.7, 6.7], "r²SCAN+rVV10": [0.47, 0.72, 4.6, 5.9, 6.9], "optB88-vdW": [0.45, 0.73, 4.5, 5.9, 6.9], "RPBE": [0.51, 0.75, 4.3, 5.7, 6.7], "bonds_at_the_saddle": "Si–Cl 4.05 Å", "log10_prefactor": 12.3}, {"step": "SiCl4* → SiCl4(g)", "rev-vdW-DF2": [1.82, 1.82, -3.1, 0.2, 2.4], "r²SCAN+rVV10": [1.62, 1.62, -0.9, 1.9, 3.9], "optB88-vdW": [1.85, 1.85, -3.3, -0.1, 2.2], "RPBE": [0.37, 0.37, 12.5, 13.0, 13.1], "log10_prefactor": 16.2}, {"step": "Mo* → Mo(s)", "reaction_energy_eV": {"rev-vdW-DF2": -1.89, "r²SCAN+rVV10": -2.04, "optB88-vdW": -1.8, "RPBE": -1.8}}]}, {"dose": "SiH3Cl", "sum": "Mo(s) + 4 SiH3Cl(g) → MoSi2(s) + SiCl4(g) + 6 H2(g) + Si*", "steps": [{"step": "SiH3Cl(g) → SiH3Cl*", "times": "4", "rev-vdW-DF2": [-1.61, 0.0, 5.0, 5.0, 4.9], "r²SCAN+rVV10": [-1.63, 0.0, 5.0, 5.0, 4.9], "optB88-vdW": [-1.52, 0.0, 5.0, 5.0, 4.9], "RPBE": [-0.71, 0.0, 5.0, 5.0, 4.9]}, {"step": "SiH3Cl* → SiH2Cl* + H*, with no saddle by assumption", "times": "4", "note": "Many starts of SiH3Cl* fell apart as they relaxed on the learned potential PET-MAD, so the simulation lets it split and rejoin with no saddle, beside any path that has one. DFT didn't test that.", "reaction_energy_eV": {"rev-vdW-DF2": 0.14, "r²SCAN+rVV10": 0.14, "optB88-vdW": 0.14, "RPBE": 0.02}}, {"step": "SiH2Cl* → SiHCl* + H*", "times": "4", "rev-vdW-DF2": [-0.11, 0.24, 10.9, 11.3, 11.5], "r²SCAN+rVV10": [-0.18, 0.23, 10.9, 11.3, 11.6], "optB88-vdW": [-0.06, 0.27, 10.6, 11.0, 11.3], "RPBE": [-0.09, 0.32, 10.1, 10.6, 11.0], "bonds_at_the_saddle": "Si–H 2.83 Å", "log10_prefactor": 13.4}, {"step": "SiHCl* → SiCl* + H*", "times": "4", "note": "Its lowest proposed path had no saddle. Any further barrier is the height of a pose on that path over the lowest one.", "rev-vdW-DF2": [0.07, 0.07, 13.0, 13.1, 13.1], "r²SCAN+rVV10": [0.12, 0.12, 12.8, 13.0, 13.1], "optB88-vdW": [0.05, 0.05, 13.0, 13.1, 13.1], "RPBE": [0.07, 0.07, 13.0, 13.1, 13.1], "log10_prefactor": 13.7}, {"step": "SiCl* → Cl* + Si*", "times": "3", "rev-vdW-DF2": [-0.42, 0.04, 11.9, 12.0, 12.0], "r²SCAN+rVV10": [-0.35, 0.18, 10.4, 10.7, 11.0], "optB88-vdW": [-0.45, 0.02, 12.1, 12.1, 12.2], "RPBE": [-0.19, 0.29, 9.3, 9.8, 10.2], "bonds_at_the_saddle": "Si–Cl 2.66 Å", "log10_prefactor": 12.3}, {"step": "SiCl* + Cl* → SiCl2*", "values": "as above"}, {"step": "SiCl2* + Cl* → SiCl3*", "values": "as above"}, {"step": "SiCl3* + Cl* → SiCl4*", "values": "as above"}, {"step": "SiCl4* → SiCl4(g)", "values": "as above"}, {"step": "3 Mo(s) + Si* → Mo3Si(s)", "times": "1/3", "reaction_energy_eV": {"rev-vdW-DF2": -0.9, "r²SCAN+rVV10": -1.05, "optB88-vdW": -0.75, "RPBE": -0.99}}, {"step": "5/4 Mo3Si(s) + Si* → 3/4 Mo5Si3(s)", "times": "4/15", "reaction_energy_eV": {"rev-vdW-DF2": -0.4, "r²SCAN+rVV10": -0.45, "optB88-vdW": -0.32, "RPBE": -0.5}}, {"step": "1/7 Mo5Si3(s) + Si* → 5/7 MoSi2(s)", "times": "7/5", "reaction_energy_eV": {"rev-vdW-DF2": -0.23, "r²SCAN+rVV10": -0.28, "optB88-vdW": -0.11, "RPBE": -0.3}}, {"step": "2 H* → H2*", "times": "6", "rev-vdW-DF2": [-0.14, 0.15, 11.0, 11.3, 11.5], "r²SCAN+rVV10": [-0.21, 0.1, 11.5, 11.7, 11.8], "optB88-vdW": [-0.1, 0.22, 10.3, 10.7, 11.0], "RPBE": [-0.2, 0.11, 11.4, 11.6, 11.8], "bonds_at_the_saddle": "H–H 1.38 Å", "log10_prefactor": 12.6}, {"step": "H2* → H2(g)", "times": "6", "rev-vdW-DF2": [0.61, 0.61, 8.6, 9.6, 10.3], "r²SCAN+rVV10": [0.69, 0.69, 7.7, 8.9, 9.7], "optB88-vdW": [0.55, 0.55, 9.3, 10.1, 10.7], "RPBE": [0.38, 0.38, 11.1, 11.6, 12.0], "log10_prefactor": 15.0}]}]}, "competing_reactions": {"fastest_steps_of_each_reactant_and_ligand": {"MoCl4*": [{"step": "MoCl4* → MoCl3* + Cl*", "values": "as above"}, {"step": "MoCl4* + SiH3* → MoCl3* + SiH3Cl*", "rev-vdW-DF2": [0.5, 0.82, 4.7, 6.2, 7.3], "r²SCAN+rVV10": [0.42, 0.82, 4.7, 6.2, 7.3], "optB88-vdW": [0.48, 0.78, 5.1, 6.6, 7.6], "RPBE": [0.38, 0.81, 4.8, 6.3, 7.4], "bonds_at_the_saddle": "Mo–Cl 4.74 Å, Cl–Si 2.97 Å", "log10_prefactor": 13.4}, {"step": "MoCl4* + Si* → MoCl3* + SiCl*", "rev-vdW-DF2": [0.81, 1.18, 0.9, 3.1, 4.7], "r²SCAN+rVV10": [0.67, 1.27, 0.0, 2.4, 4.0], "optB88-vdW": [0.79, 1.15, 1.3, 3.4, 4.9], "RPBE": [0.39, 1.12, 1.6, 3.6, 5.1], "bonds_at_the_saddle": "Mo–Cl 3.58 Å, Cl–Si 2.50 Å", "log10_prefactor": 13.5}, {"step": "MoCl4* → MoCl4(g)", "rev-vdW-DF2": [5.08, 5.08, -34.6, -25.4, -18.9], "r²SCAN+rVV10": [5.08, 5.08, -34.7, -25.4, -19.0], "optB88-vdW": [4.99, 4.99, -33.7, -24.6, -18.3], "RPBE": [3.08, 3.08, -13.3, -7.8, -4.0], "log10_prefactor": 19.3}], "SiH3Cl*": [{"step": "SiH3Cl* → SiH2Cl* + H*, with no saddle by assumption", "values": "as above"}, {"step": "SiH3Cl* → SiH2Cl* + H*", "rev-vdW-DF2": [0.14, 0.18, 11.9, 12.1, 12.2], "r²SCAN+rVV10": [0.14, 0.14, 12.5, 12.7, 12.8], "optB88-vdW": [0.14, 0.23, 11.3, 11.6, 11.8], "RPBE": [0.02, 0.11, 12.5, 12.6, 12.7], "bonds_at_the_saddle": "Si–H 2.37 Å", "log10_prefactor": 13.6}, {"step": "SiH3Cl* → SiH3* + Cl*", "rev-vdW-DF2": [-0.11, 0.12, 11.6, 11.8, 11.9], "r²SCAN+rVV10": [-0.1, 0.13, 11.4, 11.6, 11.8], "optB88-vdW": [-0.15, 0.12, 11.6, 11.8, 11.9], "RPBE": [-0.18, 0.13, 11.4, 11.6, 11.8], "bonds_at_the_saddle": "Si–Cl 2.78 Å", "log10_prefactor": 12.8}, {"step": "SiH3Cl* → SiH3Cl(g)", "rev-vdW-DF2": [1.61, 1.61, -0.3, 2.6, 4.6], "r²SCAN+rVV10": [1.63, 1.63, -0.6, 2.4, 4.4], "optB88-vdW": [1.52, 1.52, 0.6, 3.3, 5.2], "RPBE": [0.71, 0.71, 9.3, 10.5, 11.3], "log10_prefactor": 16.7}]}, "the_precursor_alone": {"about": "One dose and purge of the precursor on the clean face at 400 °C, in rev-vdW-DF2's simulation.", "gases_given_off_less_taken_up_per_nm2": {"MoCl4(g)": -13, "SiCl4(g)": 10, "MoCl3(g)": 0.29}, "left_on_each_nm2": {"MoCl4*": 2.5}, "doubt": "For its gases to leave at 400 °C, the model's crowding has to weaken their binding: MoCl3's by at least 2.2 eV. On a real face they may stay, or react in another way.", "one_of_its_routes": "MoCl4(g) → MoCl4*", "steps": [{"step": "MoCl4(g) → MoCl4*", "values": "as above"}]}, "by_thermodynamics": {"about": "Each reactant's most favourable overall reaction by itself or with the film, whatever its rate, among the calculated solids and this network's gases, by rev-vdW-DF2's free energy at 300 °C.", "MoCl4": {"reaction": "8/7 MoSi2(s) + MoCl4(g) → 3/7 Mo5Si3(s) + SiCl4(g)", "electronic energy, and free energy at 200, 300 and 400 °C with each gas at 1 bar, in eV": {"rev-vdW-DF2": [-2.18, -2.01, -1.98, -1.94], "r²SCAN+rVV10": [-2.03, -1.86, -1.82, -1.79], "optB88-vdW": [-2.17, -2.0, -1.96, -1.93], "RPBE": [-1.78, -1.61, -1.58, -1.54]}, "agreement": "The functionals agree on the sign at 300 °C, where they differ by up to 0.40 eV, or 22% of its mean size."}, "SiH3Cl": {"reaction": "SiH3Cl(g) → 3/4 Si(s) + 1/4 SiCl4(g) + 3/2 H2(g)", "electronic energy, and free energy at 200, 300 and 400 °C with each gas at 1 bar, in eV": {"rev-vdW-DF2": [-0.21, -0.53, -0.59, -0.65], "r²SCAN+rVV10": [-0.18, -0.5, -0.56, -0.62], "optB88-vdW": [-0.17, -0.5, -0.56, -0.62], "RPBE": [-0.01, -0.33, -0.39, -0.45]}, "agreement": "The functionals agree on the sign at 300 °C, where they differ by up to 0.20 eV, or 38% of its mean size."}}, "decomposition_in_the_gas": {"method": "Single points in Gaussian bases in our DFT code, on PBE0-D3(BJ) structures, for the single steps that a search with the learned potential OrbMol-v2 found likeliest. Saddles have transition-state theory's rates, and bonds that break without one a ceiling, from rejoining at every collision. The rates are for 10 Pa of the vapour in 100 Pa of N2, and are forward ones alone, so less is lost where the products rejoin. Surfaces, chains and routes of several steps aren't counted, and can be far faster. Against 5 measured rates of silanes' and aluminium alkyls' eliminations at high pressure, the rates were off by a mean factor of 18.1 in ωB97M-V, 19.8 in PBE0-D3(BJ) and 86.0 in r²SCAN-D4. As free-energy barriers, in ωB97M-V, 8 differences between them of over 0.2 eV (0.68 on average) were 29% off, and 100% had the right sign. So ωB97M-V missed our pass mark (tenfold, with differences under 50% off and 85% right in sign). No transition metal's rate was checked, nor the slowing at low pressure. These rates aren't in the simulation.", "MoCl4": {"fastest_at_400_°C": "MoCl4 → MoCl3 + Cl", "log10 of a ceiling on the calculated channels' forward rate per second at 200, 300 and 400 °C": {"ωB97M-V": [-19.1, -13.3, -9.4], "PBE0-D3(BJ)": [-20.2, -14.2, -10.2], "r²SCAN-D4": [-22.6, -16.1, -11.7], "ωB97M(2)": [-20.0, -14.1, -10.0], "CCSD(T)": [-18.8, -13.1, -9.2]}}, "SiH3Cl": {"fastest_at_400_°C": "SiH3Cl → SiHCl + H2", "log10 of the calculated channels' forward rate per second at 200, 300 and 400 °C": {"ωB97M-V": [-16.1, -11.2, -7.7], "PBE0-D3(BJ)": [-14.9, -10.2, -6.9], "r²SCAN-D4": [-14.4, -9.8, -6.6], "ωB97M(2)": [-17.2, -12.1, -8.5], "CCSD(T)": [-16.5, -11.5, -8.0]}}}}, "simulated_growth": {"about": "Simulated every 25 °C. Growth is the metal's atoms a nm² in the last cycle, and counts from 0.15. It's unlimited, as in chemical vapour deposition, if it's over 30 or if a dose of the precursor by itself still deposits over a quarter as much after 200 to 1,900 s of it, on the shared steps, which lack any traps or routes that this cycle's add. That deposit may then still be changing, by tenfold or more. What one reactant deposits otherwise is named at about that share, and etching is a net loss of the metal. Such rates assume an endless supply of gas. Self-limited growth needn't be saturated, since the cycle may clear the residues that stop a reactant by itself. A window is where growth is self-limited, the metal's share of the deposit is within 9 at.% of the film's, the precursor doesn't go on depositing with its residues, and no foreign solid is named. One is named only if it's favoured at the end of every dose (in unlimited growth, of the precursor's), among the elements and the incomplete set of compounds, nearly all binary, that were calculated. The face also has to hold over one atom a nm² of each of its foreign elements, even if only in whole ligands, so a solid may be favoured within a window too. Of several, the one that gains most for each of its atoms is named, though another may be more stable. Where the cycles swing, and no solid passes that test in all of them, one that passes it in over half of them is named. All four functionals put every checked deposition from a halide, a carbonyl or RuO4 too far uphill, by about half of its enthalpy's mean size, so a lack of growth, or etching, may be false even where they agree.", "doubt": "MoCl3 leaves as fast as its vapour pressure in the model allows at 350 °C in rev-vdW-DF2; 350 to 450 °C in r²SCAN+rVV10. That rate is an upper bound, and the pressure can be several powers of ten off, so any etching, onset or end of growth there is unsure. In rev-vdW-DF2 at 275 to 400 °C a dose converts or removes nearly all of the main solid in the one layer within reach, so with a deeper reach it might go on. Whether rev-vdW-DF2 has a window rests on which adsorbates are assumed to crowd each other.", "rev-vdW-DF2": {"outcomes": {"50 to 200 °C": "no growth of MoSi2", "275 to 650 °C": "self-limited growth; a dose converts or removes nearly all of the main solid within reach, so the amounts may depend on that assumed depth"}, "°C": [100, 150, 200, 250, 300, 350, 400], "Mo in a cycle": [0, 0, 0.025, 5.5, 18, 24, 27], "Si in a cycle": [0, 0, 0.049, 11, 36, 49, 54], "Mo from the precursor alone": [0, 0.027, 0.0078, 0.02, 0, 0, 0], "at_200_°C_where_the_cycles_give_no_growth": {"left_on_each_nm2": {"Si*": 16, "MoCl4*": 2.7}, "most_limiting_step": "SiCl* + Cl* → SiCl2*, in the dose and purge of SiH3Cl. Its barrier on the bare face is 0.42 eV. Made ten times faster both ways, it raises the growth a few cycles later from 0.025 to 0.12, the most of 13 tried that pile up no residue. Over the last 20 of 200 more cycles the mean growth is 0.12 with that haste, and 0.025 without."}}, "r²SCAN+rVV10": {"outcomes": {"50 to 275 °C": "no growth of MoSi2", "350 to 650 °C": "self-limited growth; a dose converts or removes nearly all of the main solid within reach, so the amounts may depend on that assumed depth"}, "°C": [100, 150, 200, 250, 300, 350, 400], "Mo in a cycle": [0, 0, 0, 0.01, 0.39, 18, 18], "Si in a cycle": [0, 0, 0, 0.02, 0.78, 36, 37], "Mo from the precursor alone": [0, 0, 0, 0, 0.0059, 0, 0], "at_275_°C_where_the_cycles_give_no_growth": {"left_on_each_nm2": {"Si*": 16, "MoCl4*": 2.5, "MoCl2*": 0.064}, "most_limiting_step": "SiCl* + Cl* → SiCl2*, in the dose and purge of SiH3Cl. Its barrier on the bare face is 0.44 eV. Made ten times faster both ways, it raises the growth a few cycles later from 0.083 to 0.36, the most of 11 tried that pile up no residue. Over the last 20 of 200 more cycles the mean growth is 0.36 with that haste, and 0.083 without."}}, "optB88-vdW": {"outcomes": {"50 to 200 °C": "no growth of MoSi2", "275 to 650 °C": "self-limited growth; a dose converts or removes nearly all of the main solid within reach, so the amounts may depend on that assumed depth"}, "°C": [100, 150, 200, 250, 300, 350, 400], "Mo in a cycle": [0, 0, 0.1, 12, 21, 26, 27], "Si in a cycle": [0, 0, 0.2, 24, 41, 52, 53], "Mo from the precursor alone": [0.0064, 0.015, 0.01, 0, 0, 0, 0], "at_200_°C_where_the_cycles_give_no_growth": {"left_on_each_nm2": {"Si*": 15, "MoCl4*": 2.7}, "most_limiting_step": "SiCl* + Cl* → SiCl2*, in the dose and purge of SiH3Cl. Its barrier on the bare face is 0.44 eV. Made ten times faster both ways, it raises the growth a few cycles later from 0.1 to 0.42, the most of 13 tried that pile up no residue. Over the last 20 of 200 more cycles the mean growth is 0.42 with that haste, and 0.1 without."}}, "RPBE": {"outcomes": {"50 to 150 °C": "no growth of MoSi2", "275 to 500 °C": "self-limited growth; a dose converts or removes nearly all of the main solid within reach, so the amounts may depend on that assumed depth", "525 to 650 °C": "etching; a dose converts or removes nearly all of the main solid within reach, so the amounts may depend on that assumed depth"}, "°C": [100, 150, 200, 250, 300, 350, 400], "Mo in a cycle": [0, 0.15, 2.2, 8.1, 12, 13, 14], "Si in a cycle": [0, 0.29, 4.5, 16, 24, 27, 27], "Mo from the precursor alone": [0, 0, 0, 0, 0, -0.033, "etches all within reach"], "where_the_layer_swings_from_cycle_to_cycle_so_that_the_last_ones'_mean_is_given": "100 to 125 °C", "at_150_°C_where_the_cycles_give_no_growth": {"left_on_each_nm2": {"Si*": 14, "MoCl4*": 2.1, "MoCl2*": 0.35}, "most_limiting_step": "MoCl* → Mo* + Cl*, in the dose and purge of MoCl4. Its barrier on the bare face is 1.07 eV. Made ten times faster both ways, it raises the growth a few cycles later from 0.15 to 0.87, the most of 14 tried that pile up no residue. Over the last 20 of 200 more cycles the mean growth is 0.87 with that haste, and 0.15 without. It makes a bare adatom, which real growth may not need."}}, "rev-vdW-DF2, if every adsorbate crowds every other": {"50 to 650 °C": "no growth of MoSi2"}, "rev-vdW-DF2, if a metal atom can join or leave the film with one halogen, as at a kink": {"50 to 200 °C": "no growth of MoSi2", "275 to 650 °C": "self-limited growth; a dose converts or removes nearly all of the main solid within reach, so the amounts may depend on that assumed depth"}}, "one_simulated_cycle": {"about": "Cycle 41 of rev-vdW-DF2's simulation at 325 °C, on each nm². Only the largest amounts are given.", "doses": [{"dose": "MoCl4", "gases_given_off_less_taken_up": {"MoCl4(g)": -20, "SiCl4(g)": 19, "SiCl2(g)": 1.0, "MoCl3(g)": 0.025}, "left_after_its_purge": {"MoCl4*": 2.5}, "change_in_solids": {"Mo(s)": 11, "MoSi2(s)": -5.0, "Mo3Si(s)": 4.5}}, {"dose": "SiH3Cl", "gases_given_off_less_taken_up": {"H2(g)": 130, "SiH3Cl(g)": -89, "SiCl4(g)": 14, "SiCl2(g)": 7.1, "SiHCl3(g)": 5.7, "SiH2Cl2(g)": 0.6, "HCl(g)": 0.0052}, "left_after_its_purge": {"Si*": 15, "MoCl4*": 1.9, "Cl*": 0.62}, "change_in_solids": {"MoSi2(s)": 25, "Mo(s)": -11, "Mo3Si(s)": -4.5}}]}, "simulated_window_up_to_400_°C": {"rev-vdW-DF2": "225 to 400 °C", "r²SCAN+rVV10": "300 to 400 °C", "optB88-vdW": "225 to 400 °C", "RPBE": "175 to 400 °C", "agreement": "All have one, and share 300 to 400 °C.", "rev-vdW-DF2, if every adsorbate crowds every other": "none", "rev-vdW-DF2, if a metal atom can join or leave the film with one halogen, as at a kink": "225 to 400 °C", "caveat": "Within rev-vdW-DF2's window, a long dose of the precursor by itself favours solid MoCl2. It might go on decomposing on that solid, which the model can't show, so a real window may end far lower."}}